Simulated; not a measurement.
{"formula": "AlP", "space_group": "F-43m", "property": "the optical frequencies, with the atoms that move in each", "method": {"name": "lattice dynamics at Γ, starting from the crystal as relaxed in r²SCAN+D4", "program": "our DFT code", "run_in": "r²SCAN+D4", "as_run": ["Our DFT code calculated the vibrations at Γ from displacements in r²SCAN+D4, for the relaxed crystal."], "in_general": "The harmonic frequencies at the zone centre of the primitive cell are calculated in the ground state's own method and magnetic order, for a metal or an insulator. They leave out the longitudinal shift, anharmonicity and the rest of the zone, so they can't show that a crystal is stable. Against 15 or more crystals' measurements, r²SCAN's and HSE06's highest frequency was typically 2 or 3% off, more if soft. Our DFT code gives the force constants, or VASP the forces on displaced atoms, from which our own scripts take them. The scripts impose the crystal's symmetry and the acoustic sum rule, and find the modes."}, "notes": ["Our DFT code calculated the vibrations at Γ from displacements in r²SCAN+D4, for the relaxed crystal."], "structure": {"cell": {"a": 5.463}, "sites": [["Al", "4a", 0, 0, 0], ["P", "4c", 0.25, 0.25, 0.25]], "relaxed_in": "r²SCAN+D4", "starting_structure": "a measured one from the Crystallography Open Database"}, "values": {"lowest_optical_vibration_at_Γ_in_cm⁻¹": 444, "highest_vibration_at_Γ_without_the_longitudinal_shift_in_cm⁻¹": 444}, "notes_on_the_results": {"notes": ["Optical vibrations at Γ in cm⁻¹: 444 (×3). Its kinetic energy is 53% Al and 47% P. In a polar crystal these are the transverse frequencies.", "Each element's frequency in cm⁻¹, if one of its atoms moved in every primitive cell, all in step, with the other atoms held, as a root mean square over sites and directions: Al 325 and P 303. That leaves out the forces between an atom and its own copies, the nearest 3.9 Å away, so an atom that moved alone could be far faster. The root mean square of all the frequencies at Γ, with the three acoustic ones as zero, is 314 cm⁻¹."]}, "run_times": {"this_calculation": ["Our DFT code, r²SCAN+D4 finite-difference Γ-point phonons with their ground state (2 atoms, 6×6×6 k-mesh): 3 s on 4 vCPUs (Intel Xeon)."]}}